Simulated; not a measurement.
{"formula": "C4H6FO6Tb", "space_group": "C2/m", "property": "band gap under pressure", "method": {"name": "r²SCAN+rVV10, from cells of slightly less and more volume with the shape and atoms relaxed, at 0 K", "program": "our DFT code", "known_error": "In our tests of r²SCAN on nine mostly stiff crystals without moments, the gap's dE/d ln V was on average 1.0 eV from the measured one and its dE/dP 7 meV per GPa, though a soft crystal's error per GPa can be many times that; none of those tests used our PAW files with 4f in the core."}, "notes": ["Its molecules, chains or layers are only weakly bound to one another, so the modulus, and any slope per GPa, is rough.", "With 4f held in the core, the band edges are those of the other electrons, and the real crystal may have a 4f level between them.", "The remaining notes are on the crystal's structure and ground state.", "Tb is calculated as trivalent, with its 4f electrons held in the core, so their moment and levels are left out. Its PAW file is pslibrary's, regenerated with an added f projector that was set by agreement with VASP.", "Tb's filled 4f level can really lie above the anions' bands, and narrow the gap greatly.", "The gap in r²SCAN+rVV10 is usually too narrow, unless a real 4f level lies inside it."], "caution": "Some of these results are doubtful; see the notes after them.", "structure": {"cell": {"a": 9.07, "b": 9.742, "c": 8.84, "beta": 119.51}, "sites": [["Tb", "4i", 0.1002, 0, 0.2368], ["H", "8j", 0.0497, 0.391, 0.2437], ["H", "8j", 0.1225, 0.3362, 0.958], ["H", "8j", 0.1693, 0.0778, 0.5856], ["C", "8j", 0.0874, 0.3755, 0.8287], ["C", "8j", 0.132, 0.2713, 0.7308], ["O", "4i", 0.2062, 0, 0.5423], ["O", "4i", 0.3255, 0, 0.16], ["O", "8j", 0.0793, 0.15, 0.7208], ["O", "8j", 0.2188, 0.3091, 0.6634], ["F", "4g", 0, 0.1319, 0]], "relaxed_in": "r²SCAN+rVV10", "starting_structure": "a measured one from the Crystallography Open Database"}, "values": {"gap_slope_with_pressure_meV_per_GPa": -96.0, "gap_slope_with_log_volume_eV": 2.64, "least_direct_gap_slope_with_log_volume_eV": 1.18, "hydrostatic_bulk_modulus_GPa": 27.5}, "ground_state": {"method": "r²SCAN+rVV10", "program": "our DFT code", "energy_above_hull_meV_per_atom": 132, "band_gap_eV": 5.26, "magnetic_order_without_4f_moments": "none"}, "notes_on_the_results": {"notes": ["With 2% less and more volume (steps of 0.02 in ln V), and the shape and atoms relaxed, the pressure changes by +0.60 and −0.50 GPa, which is a bulk modulus of 27.5 GPa. Each 1% of volume changes a by 0.24%, b by 0.03% and c by 0.40%, and the angles too.", "The r²SCAN+rVV10 gap changes by −53 meV when squeezed and by +53 meV when stretched, so dE/d ln V is 2.64 eV and dE/dP is −96.0 meV per GPa.", "The least direct gap changes by −25 meV when squeezed and by +22 meV when stretched, so its dE/d ln V is 1.18 eV and its dE/dP is −42.9 meV per GPa.", "Its elastic constants didn't settle whether the structure is mechanically stable, and these results are for it with its symmetry kept.", "The remaining notes are on the crystal's structure and ground state.", "Its volume ends 6% smaller than in the measured structure from which it began. The calculation leaves out thermal and zero-point expansion."]}, "run_times": {"this_property": ["Our DFT code, r²SCAN+rVV10 relaxation in a fixed cell, 7 runs (36 atoms, 128 k-points): from 16 s (1 step) to 54 s (10 steps) on 16 vCPUs (AMD EPYC), summing to 4.4 min.", "Our DFT code, r²SCAN+rVV10 single point with band energies, 3 runs (36 atoms, 32 k-points): from 8 s to 12 s (both of those: bands at 50 k-points) on 16 vCPUs (AMD EPYC), summing to 30 s.", "Together these used 79 vCPU-minutes."]}}